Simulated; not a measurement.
{"formula": "BiRh2Se2", "space_group": "P2_1/m", "property": "optical response and colour of a metal", "method": {"name": "r²SCAN", "program": "dft", "known_error": "In our tests on 21 metals, its reflectance near 633 nm missed the measured one by 4 percentage points in the median, but by 19 to 28 in copper, TiN and AuAl₂, and in an earlier test by 38 in VN."}, "notes": ["The spectrum is that of independent particles, without local fields or spin–orbit coupling. The free electrons' damping isn't calculated, but taken as 0.1 eV. The transitions between bands are smeared by 0.1 eV, and their lifetimes, which would smooth peaks and dips, are left out.", "A reflectance is a flat surface's at normal incidence, and the colour is that of its mirror reflection in daylight. They and ε are means over polarisations. The film is free-standing and has that mean ε, and the sunlight is AM1.5G. The sphere is far smaller than the wavelength, and a value for a range is a mean over photon energy.", "The lowest plasmon is taken as the first energy at which ε₁ rises through zero with an ε₂ under 2, or under 5 if that zero is sharp. The strongest peak of energy loss can lie far higher. Over 8 eV ε₁ often grazes zero, so the plasmon can be many eV wide, and another zero could have counted. Its energy hasn't been tested against measurement."], "values": {"unscreened_plasma_energy_of_free_electrons_eV": 3.03, "least_unscreened_plasma_energy_over_polarisations_eV": 2.07, "polarisation_of_plasmon_and_onset": "in the direction in which the crystal conducts best", "lowest_plasmon_eV": 18.97, "interband_onset_eV": null, "reflectance_percent": {"450 nm": 46, "550 nm": 53, "633 nm": 52, "650 nm": 53}, "permittivity_at_633_nm": {"ε1": 2.2, "ε2": 20}, "interband_ε2": {"0.5 eV": 42, "0.75 eV": 33, "1 eV": 28, "1.25 eV": 26, "1.5 eV": 22, "2 eV": 19, "3 eV": 14, "5 eV": 6.6}, "colour_CIELAB": {"L*": 77, "a*": -1, "b*": 5, "C*": 5}, "sunlight_absorbed_by_an_opaque_piece_percent": 47, "daylight_through_a_10_nm_film_percent": 25, "width_of_hyperbolic_range_eV": 0.0, "absorption_of_a_small_sphere_in_water_um2_per_um3": {"400 to 700 nm": 15, "700 to 1350 nm": 5.1}, "mean_interband_ε2_from_800_to_2500_nm": 29}, "structure": {"cell": {"a": 6.364, "b": 3.862, "c": 8.867, "beta": 103.92}, "sites": [["Bi", "2e", 0.0234, 0.25, 0.346], ["Rh", "2e", 0.6795, 0.25, 0.4908], ["Rh", "2e", 0.8538, 0.25, 0.8327], ["Se", "2e", 0.2225, 0.25, 0.0057], ["Se", "2e", 0.4682, 0.25, 0.6876]], "relaxed_in": "r²SCAN", "starting_structure": "a calculated one from the Alexandria database"}, "ground_state": {"method": "r²SCAN", "program": "dft", "energy_above_hull_meV_per_atom": 115, "magnetic_order": "none"}, "notes_on_the_results": {"notes": ["The free electrons' plasma energy is 3.03 eV (3.8 along b, 3.0 at 12° from c and 2.1 at 26° from a). The plasmon is given for light polarised in the direction in which the crystal conducts best. That polarisation's ε₁ first rises through zero at 1.22 eV, but with an ε₂ of 32 that is too damped to count as a plasmon. The lowest zero that is sharp, or has little loss, is the plasmon at 18.97 eV.", "For light polarised in the direction in which the crystal conducts best, the ε₂ of the transitions between bands is already over 1 at 0.3 eV, the lowest energy that is looked at, so no onset is given. A clear window, in which it stays under 1 just above the plasmon, is looked for only where the plasmon lies under 5 eV.", "At 633 nm, by axis, ε is −1.7 + 23i along b, 0.42 + 16i at 18° from c and 7.8 + 21i at 32° from a. Depending on the polarisation, the reflectance runs from 49 to 57%, a contrast of 8 points.", "The absorption of a small sphere of it in water has no strong, clear peak between 0.5 and 5 eV, but rises to 75 μm² per μm³ by 5 eV. The sphere's plasmon needs ε₁ near −3.5 and a small ε₂.", "From 1.75 eV to 4.61 eV, ε₁ is negative for one polarisation and positive for another, and that is the widest of several such stretches. But to count as hyperbolic it has to be larger in size than ε₂ in both, and no such range is 0.05 eV wide. Within that stretch it comes nearest at 2.56 eV, where ε is −4.5 + 15i along b and 3.7 + 14i nearly perpendicular to the ab plane."]}, "run_times": {"this_property": ["r²SCAN single point with independent-particle optics (10 atoms, 288 k-points, 144-point k-mesh for the optics, 165 bands, k·p interpolation between the k-points): 71 s on 16 vCPUs (Intel Xeon)."]}}